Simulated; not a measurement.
{"formula": "LiEu2(CN2)Br3", "space_group": "Fd-3m", "property": "magnetic ordering temperature, exchange couplings and magnons", "method": {"name": "r²SCAN+U (U = 5.4 eV on Eu) linear response, with a classical Monte Carlo", "program": "The DFT code and UppASD 6.0.2", "known_error": "It gave 0.5 to 2.9 times the measured one, and came within a quarter for none."}, "notes": ["These values belong to the calculated collinear order, which may well not be the real one, and another order would have others.", "The spins are turned slightly, with all the electrons free to relax, and the energy is mapped on E = −Σ J e·e over pairs of unit vectors, so a positive J favours parallel spins.", "The model leaves out anisotropy, which can hold a collinear order against a small gain.", "The Curie–Weiss temperature is much rougher than an ordering temperature, and can have the wrong sign where couplings compete.", "A coupling's neighbours are the number of such pairs that an atom of its first site has, on average.", "With the same couplings, quantum spins S would have mean-field and Curie–Weiss temperatures (S + 1)/S times as large as these classical ones.", "The model leaves out the spins' dipolar energy, which matters where they order at a few kelvin.", "With a U the couplings and magnons may still be too strong. Classical spins order too low, which can hide that in the temperature.", "The remaining notes are on the crystal's structure and ground state.", "r²SCAN can make the volume of a compound of divalent Eu 5% too small.", "r²SCAN puts europium's filled 4f states too high, so the real gap may be much wider than r²SCAN's.", "r²SCAN can choose the wrong magnetic order, or give one to a crystal that really has none."], "caution": "Some of these results are doubtful; see the notes after them.", "structure": {"origin_choice": 2, "cell": {"a": 14.504}, "sites": [["Li", "16c", 0, 0, 0], ["Eu", "32e", 0.2781, 0.2781, 0.2781], ["C", "16d", 0.5, 0.5, 0.5], ["N", "32e", 0.4512, 0.4512, 0.4512], ["Br", "48f", 0.3224, 0.125, 0.125]], "relaxed_in": "r²SCAN", "starting_structure": "a calculated one from the Materials Project"}, "values": {"curie_temperature_K": null, "mean_field_temperature_K": null, "curie_weiss_temperature_K": 3.9, "model_keeps_the_order": false, "magnon_bandwidth_meV": null, "mean_spins_with_what_they_induce_μB": {"Eu": 7.0}, "chief_couplings": [{"pair": "Eu–Eu", "distance_Å": 3.97, "neighbours": 3, "J_meV": 0.26}, {"pair": "Eu–Eu", "distance_Å": 5.19, "neighbours": 6, "J_meV": 0.09}, {"pair": "Eu–Eu", "distance_Å": 6.28, "neighbours": 3, "J_meV": -0.13}]}, "ground_state": {"method": "r²SCAN", "program": "dft", "energy_above_hull_meV_per_atom": 0, "magnetic_order": "ferromagnetic"}, "notes_on_the_results": {"notes": ["Europium's couplings are weak, so they can be sensitive to the PAW data, to the U, and to the orbitals on which that acts, which here are orthogonalised pseudo-atomic ones.", "In this calculation it is an insulator.", "All of one atom's couplings add up to: Eu +1.00 meV. The model fades them out between 7 and 14 Å, and each sum is of the faded ones, though the chief couplings are given whole.", "Cooled in UppASD, the model ends in a spiral or canted state, 0.06 meV per spin below this order. That gain is 11.0% of the cooled state's energy. In that state the Eu–Eu pairs at 5.19 Å that are parallel in this order have a mean cosine of +0.58, and the Eu–Eu pairs at 6.28 Å that are parallel in this order have a mean cosine of −0.12.", "In a classical Monte Carlo (UppASD) the cooled state orders at 1.1 K, against 4.4 K in mean field. Since that state isn't the collinear order that was calculated, neither of its temperatures is given as a value. Couplings from small turns may not hold so far from the calculated order, so they suggest only that turning some spins would lower it.", "The response is on a k-mesh of 27 points, with a smearing of 0.05 eV."]}, "run_times": {"this_property": ["r²SCAN+U single point (36 atoms, 3×3×3 k-mesh, spin-polarised, light settings): 17 s on 16 vCPUs (AMD EPYC).", "r²SCAN+U single point with exchange couplings (36 atoms, 3×3×3 k-mesh, spin-polarised): 17 min on 8 vCPUs (Intel Xeon).", "UppASD, classical Heisenberg Monte Carlo temperature scan with the model's ground state (8 spins and 440 couplings per cell, supercells of some thousands of spins): 1.8 min on 2 vCPUs (AMD EPYC).", "Together these used 2.4 vCPU-hours."]}}